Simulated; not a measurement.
{"formula": "SnP2Se3S3", "space_group": "R3", "property": "spin–orbit splittings at the band edges", "method": {"name": "r²SCAN with spin–orbit coupling", "program": "dft", "known_error": "In our tests on 11 semiconductors with no atom heavier than tellurium, r²SCAN's split-off energies were typically 5% under the measured ones (in Carrier and Wei, arXiv:cond-mat/0403409), while its gaps are usually too narrow, and its spin splittings have had only one test against measurement (Sakano et al., arXiv:1205.3005)."}, "notes": ["The bands, and so the gap, were made self-consistent with spin–orbit coupling, with no atom moved.", "Coordinates of k are in the reciprocal axes of the conventional cell."], "caution": "The crystal's structure or ground state is in some doubt; see the notes after the results.", "values": {"r²SCAN_gap_without_the_coupling_eV": 1.04, "r²SCAN_gap_with_the_coupling_eV": 1.04, "valence_top_at": "near k = (0.32, 0.33, 0.49)", "conduction_bottom_at": "Γ", "valence_spin_splitting_meV": 12, "conduction_spin_splitting_meV": 0, "conduction_spin_splitting_coefficient_α_eV_Å": 0.23}, "structure": {"cell": {"a": 6.201, "c": 19.851}, "sites": [["Sn", "3a", 0, 0, 0], ["P", "3a", 0, 0, 0.2784], ["P", "3a", 0, 0, 0.3908], ["Se", "9b", 0.002, 0.3275, 0.7542], ["S", "9b", 0.0284, 0.6873, 0.917]], "relaxed_in": "r²SCAN+rVV10", "starting_structure": "a calculated one, made by putting other elements into a structure from the Materials Project or the Crystallography Open Database and relaxing it with the learned potential PET-OMat"}, "ground_state": {"method": "r²SCAN+rVV10", "program": "dft", "energy_above_hull_meV_per_atom": 8, "magnetic_order": "none"}, "notes_on_the_results": {"notes": ["Without the coupling, neither edge is a threefold level that lies clear of the other bands, so no split-off energy is given.", "Spins at the valence edge: the band's two branches lie 12 meV apart. The edge is a valley away from the k-points at which time reversal makes them meet, so it has no linear coefficient. Of such points the band comes nearest to the edge at the zone-boundary point k = (0, 0, 1.5), 51 meV lower, near which its branches part by 2αk, with α of 0.10 eV Å along [0 0 1] and next to nothing across it.", "Spins at the conduction edge: the band's two branches lie within 1 meV of each other. Near Γ they part by 2αk, with a linear coefficient α of 0.23 eV Å across [0 0 1] and next to nothing along it. The spins mix Rashba's pattern with a radial one. Their component along any one axis makes up at most 49% of their squared length, with each direction of k weighted by its splitting squared. Rashba's pattern makes up 73% of the spins' squared length, with the same weights.", "The remaining notes are on the crystal's structure and ground state.", "At its size, the gap in r²SCAN+rVV10 is typically 20 to 40% too narrow, by our tests, and can be under half the real one."]}, "run_times": {"this_property": ["r²SCAN single point, 2 runs (9 atoms): 9 s (50 k-points) and 16 s (196 k-points) on 4 vCPUs (AMD EPYC).", "r²SCAN single point with band energies, 3 runs (9 atoms, 50 k-points): from 10 s (bands at 15 k-points) to 20 s (bands at 64 k-points) on 4 vCPUs (AMD EPYC), summing to 42 s.", "r²SCAN+SOC single point with band energies (9 atoms, 50 k-points, with a search for the band edges over many further k-points): 20 s on 16 vCPUs (AMD EPYC).", "Together these used 9.8 vCPU-minutes."]}}